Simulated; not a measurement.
{"formula": "Cd2Sb2O7", "space_group": "Fd-3m", "property": "phonon spectrum", "method": {"name": "harmonic phonons by finite displacements in r²SCAN", "program": "The DFT code for the forces and phonopy 4.13 for the interpolation, with our own scripts for the force constants and sums", "known_error": "In our tests of r²SCAN on insulators without moments, the highest optical frequency at Γ, without any longitudinal shift, was typically 1.3% from the measured one (91 crystals) and the entropy at 298 K 1.2% (62), with nine in ten within about 6 and 4%, but one soft polar mode was 30% too low."}, "notes": ["The force constants are from frozen waves at 3 distinct wavevectors, on a superlattice that is at least 14 Å across.", "The LO–TO splitting is from Born charges and ε∞ found by perturbation theory with r²SCAN.", "The sums over the modes are given whether or not the crystal survives to each temperature, and leave out anharmonicity and thermal expansion.", "An instability between the calculated wavevectors could be missed, as could a weak one to a uniform strain.", "The Debye temperature is that of a Debye spectrum with the same mean frequency, and can lie far from the usual one, which rests on the sound waves.", "The dispersion's lines are in the reciprocal axes of the conventional cell, and run from Γ up to the wave that doubles the primitive cell. A point with * is interpolated, which is least sure for the lowest branches, and can make a real mode imaginary. At ζ = 0 the longitudinal modes have their shift for that direction.", "The values leave out spin–orbit coupling.", "The remaining notes are on the crystal's structure and ground state.", "The gap of an oxide of Zn, Cd, In or tetravalent Sn in r²SCAN is often half the real one."], "structure": {"origin_choice": 2, "cell": {"a": 10.299}, "sites": [["Cd", "16c", 0, 0, 0], ["Sb", "16d", 0.5, 0.5, 0.5], ["O", "8a", 0.125, 0.125, 0.125], ["O", "48f", 0.4271, 0.125, 0.125]], "relaxed_in": "r²SCAN", "starting_structure": "a calculated one from the Materials Project"}, "values": {"has_imaginary_modes": false, "highest_frequency_cm-1": 850, "optical_frequencies_at_gamma_cm-1": [79, 79, 79, 93, 93, 93, 96, 96, 118, 118, 118, 155, 155, 155, 194, 194, 207, 207, 207, 209, 227, 227, 227, 269, 269, 269, 287, 287, 287, 340, 340, 340, 340, 351, 351, 351, 353, 353, 383, 383, 383, 451, 451, 451, 463, 463, 472, 472, 472, 479, 508, 618, 618, 618, 706, 706, 706, 766, 766, 766, 831, 831, 831], "frequencies_at_zone_boundary_cm-1": {"L": [70, 70, 77, 77, 80, 98, 98, 103, 103, 108, 113, 113, 126, 133, 167, 167, 172, 173, 173, 185, 195, 195, 216, 223, 223, 236, 274, 274, 275, 285, 286, 286, 313, 320, 320, 343, 352, 352, 370, 370, 392, 393, 414, 414, 429, 429, 439, 439, 465, 485, 485, 485, 502, 517, 618, 666, 666, 688, 688, 739, 739, 766, 771, 839, 839, 849], "X": [73, 73, 85, 85, 86, 86, 88, 88, 109, 109, 112, 112, 161, 161, 161, 161, 177, 177, 178, 178, 188, 188, 208, 208, 235, 235, 261, 261, 285, 285, 287, 287, 311, 311, 330, 330, 364, 364, 377, 377, 380, 380, 412, 412, 428, 428, 433, 433, 473, 473, 491, 491, 511, 511, 645, 645, 667, 667, 709, 709, 750, 750, 815, 815, 847, 847]}, "dispersion_cm-1": {"(ζ, 0, 0)": {"ζ = 0": [0, 0, 0, 79, 79, 79, 93, 93, 96, 96, 97, 118, 118, 124, 155, 155, 155, 194, 194, 207, 207, 207, 209, 227, 227, 262, 269, 269, 269, 287, 287, 287, 340, 340, 340, 343, 351, 351, 351, 353, 353, 383, 383, 427, 451, 451, 463, 463, 472, 472, 472, 479, 506, 508, 618, 618, 618, 706, 706, 766, 766, 766, 785, 831, 831, 831], "ζ = 1/2*": [51, 51, 81, 81, 82, 88, 92, 102, 105, 105, 113, 113, 129, 135, 140, 140, 164, 184, 192, 196, 200, 200, 218, 218, 224, 253, 261, 276, 278, 278, 296, 298, 298, 323, 335, 335, 359, 359, 361, 374, 381, 381, 384, 423, 440, 440, 442, 447, 475, 475, 482, 494, 500, 514, 626, 626, 650, 693, 693, 752, 757, 757, 796, 828, 840, 840], "ζ = 1": [73, 73, 85, 85, 86, 86, 88, 88, 109, 109, 112, 112, 161, 161, 161, 161, 177, 177, 178, 178, 188, 188, 208, 208, 235, 235, 261, 261, 285, 285, 287, 287, 311, 311, 330, 330, 364, 364, 377, 377, 380, 380, 412, 412, 428, 428, 433, 433, 473, 473, 491, 491, 511, 511, 645, 645, 667, 667, 709, 709, 750, 750, 815, 815, 847, 847]}, "(ζ, ζ, 0)": {"ζ = 0": [0, 0, 0, 79, 79, 79, 93, 93, 96, 96, 97, 118, 118, 124, 155, 155, 155, 194, 194, 207, 207, 207, 209, 227, 227, 262, 269, 269, 269, 287, 287, 287, 340, 340, 340, 343, 351, 351, 351, 353, 353, 383, 383, 427, 451, 451, 463, 463, 472, 472, 472, 479, 506, 508, 618, 618, 618, 706, 706, 766, 766, 766, 785, 831, 831, 831], "ζ = 1/2*": [65, 70, 80, 82, 87, 91, 99, 101, 105, 111, 117, 124, 132, 136, 140, 140, 173, 185, 185, 187, 188, 191, 218, 223, 223, 249, 264, 266, 278, 281, 293, 303, 303, 304, 333, 336, 355, 358, 370, 372, 383, 389, 412, 418, 432, 433, 439, 440, 461, 483, 484, 495, 499, 515, 632, 635, 666, 693, 707, 718, 743, 759, 793, 833, 840, 849], "ζ = 1": [73, 73, 85, 85, 86, 86, 88, 88, 109, 109, 112, 112, 161, 161, 161, 161, 177, 177, 178, 178, 188, 188, 208, 208, 235, 235, 261, 261, 285, 285, 287, 287, 311, 311, 330, 330, 364, 364, 377, 377, 380, 380, 412, 412, 428, 428, 433, 433, 473, 473, 491, 491, 511, 511, 645, 645, 667, 667, 709, 709, 750, 750, 815, 815, 847, 847]}, "(ζ, ζ, ζ)": {"ζ = 0": [0, 0, 0, 79, 79, 79, 93, 93, 96, 96, 97, 118, 118, 124, 155, 155, 155, 194, 194, 207, 207, 207, 209, 227, 227, 262, 269, 269, 269, 287, 287, 287, 340, 340, 340, 343, 351, 351, 351, 353, 353, 383, 383, 427, 451, 451, 463, 463, 472, 472, 472, 479, 506, 508, 618, 618, 618, 706, 706, 766, 766, 766, 785, 831, 831, 831], "ζ = 1/4*": [45, 45, 79, 80, 82, 82, 96, 96, 99, 99, 117, 117, 125, 130, 139, 153, 153, 189, 189, 199, 202, 202, 213, 224, 224, 253, 270, 270, 272, 286, 290, 290, 322, 322, 327, 341, 351, 351, 366, 368, 368, 395, 395, 417, 443, 443, 448, 448, 467, 481, 481, 483, 503, 513, 618, 636, 636, 702, 702, 753, 753, 766, 777, 835, 835, 841], "ζ = 1/2": [70, 70, 77, 77, 80, 98, 98, 103, 103, 108, 113, 113, 126, 133, 167, 167, 172, 173, 173, 185, 195, 195, 216, 223, 223, 236, 274, 274, 275, 285, 286, 286, 313, 320, 320, 343, 352, 352, 370, 370, 392, 393, 414, 414, 429, 429, 439, 439, 465, 485, 485, 485, 502, 517, 618, 666, 666, 688, 688, 739, 739, 766, 771, 839, 839, 849]}}, "density_of_states": {"bin_width_cm-1": 50, "percent_of_modes": [0, 11, 11, 10, 6, 10, 6, 9, 9, 6, 3, 0, 3, 4, 4, 3, 5, 0]}, "mean_frequency_cm-1": 352, "mean_frequency_by_element_cm-1": {"Cd": 115, "Sb": 250, "O": 450}, "debye_temperature_of_the_mean_frequency_K": 676, "widest_gap_cm-1": 101, "branch_groups": [{"branches": 36, "range_cm-1": [0, 343], "kinetic_energy_percent": {"O": 40, "Cd": 32, "Sb": 27}}, {"branches": 18, "range_cm-1": [351, 517], "kinetic_energy_percent": {"O": 89}}, {"branches": 12, "range_cm-1": [618, 850], "kinetic_energy_percent": {"O": 96}}], "zero_point_energy_meV_per_atom": 65.5, "vibrational_free_energy_meV_per_atom": {"50 K": 65, "100 K": 63, "200 K": 53, "298 K": 35, "600 K": -55, "1000 K": -231}, "vibrational_entropy_J_per_K_mol_atoms": {"50 K": 1.6, "100 K": 5.6, "200 K": 13.9, "298 K": 20.9, "600 K": 35.8, "1000 K": 48.0}, "isochoric_heat_capacity_J_per_K_mol_atoms": {"50 K": 3.5, "100 K": 8.6, "200 K": 15.5, "298 K": 19.1, "600 K": 23.1, "1000 K": 24.2}, "isochoric_specific_heat_at_298_K_J_per_g_K": 0.363, "mean_on_site_force_constant_N_per_m": {"Cd": 114, "Sb": 600, "O": 230}, "rms_displacement_along_one_axis_at_298_K_Å": {"Cd": 0.085, "Sb": 0.051, "O": 0.079}, "rms_displacement_along_one_axis_at_0_K_Å": {"Cd": 0.039, "Sb": 0.027, "O": 0.055}}, "ground_state": {"method": "r²SCAN", "program": "dft", "energy_above_hull_meV_per_atom": 0, "magnetic_order": "none"}, "notes_on_the_results": {"notes": ["The optical frequencies at Γ are without the shift of the longitudinal modes, which takes none above the highest.", "The zone's boundary is listed only where a wave doubles the cell. The softest mode there has 91% of its kinetic energy on Cd, and moves the atoms mostly across the wavevector. Cd moves furthest."]}, "run_times": {"this_property": ["r²SCAN single point (22 atoms, 128 k-points): 17 s on 4 vCPUs (AMD EPYC).", "r²SCAN single point, 19 runs: from 24 s (22 atoms, 128 k-points) to 98 s (44 atoms, 64 k-points) on 16 vCPUs, summing to 16 min.", "r²SCAN DFPT permittivity and Born charges with their ground state (22 atoms, 5×5×5 k-mesh, further k-points of its own for the field's response): 51 s on 16 vCPUs (AMD EPYC).", "phonopy, phonon spectrum and thermal properties from given force constants (22 atoms): 7 s on 4 vCPUs (Intel Xeon).", "phonopy, phonon density of states from given force constants (22 atoms): 3 s on 4 vCPUs (Intel Xeon).", "phonopy, phonon dispersion from given force constants (22 atoms): 2 s on 4 vCPUs (Intel Xeon).", "Together these used 4.5 vCPU-hours."]}}